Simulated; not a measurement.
{"formula": "Bi2ZnB2O7", "space_group": "Pba2", "property": "relaxed structure and ground state", "method": {"name": "revPBE", "program": "dft", "in_general": "The crystal is relaxed with density functional theory in a plane-wave PAW code, using revPBE, a GGA functional, with spin. DFT starts from a learned potential's guess (PET-MAD or PET-OMat) where that lies near the starting structure, and from the starting structure too where the guess goes far. A few collinear magnetic orders are tried wherever a moment survives, and the relaxation keeps the starting symmetry unless such an order lowers it. All this is at 0 K, for perfectly ordered crystals, without zero-point energy, spin–orbit coupling, a Hubbard U or long-range dispersion forces.", "caveats": ["Spin–orbit coupling, which is left out, may narrow this gap. In our tests on 266 insulators with bismuth, pooled over methods from PBE and r²SCAN to hybrids and G₀W₀, it took 0.45 eV off the gap in the median, and up to 1.7."]}, "structure": {"cell": {"a": 11.056, "b": 11.264, "c": 4.989}, "sites": [["Bi", "4c", 0.0191, 0.1907, 0.0012], ["Bi", "4c", 0.181, 0.5366, 0], ["Zn", "4c", 0.2435, 0.2623, 0.5103], ["B", "4c", 0.0134, 0.6261, 0.4556], ["B", "4c", 0.1151, 0.9801, 0.4943], ["O", "2a", 0, 0, 0.6159], ["O", "2b", 0, 0.5, 0.3648], ["O", "4c", 0.0198, 0.6405, 0.7488], ["O", "4c", 0.088, 0.3014, 0.3313], ["O", "4c", 0.1277, 0.6729, 0.3146], ["O", "4c", 0.1354, 0.0233, 0.2418], ["O", "4c", 0.1955, 0.9168, 0.645], ["O", "4c", 0.2018, 0.1781, 0.8439]], "relaxed_in": "revPBE", "starting_structure": "a measured one from the Crystallography Open Database", "before_relaxation": {"space_group": "Pba2", "cell": {"a": 10.823, "b": 11.016, "c": 4.884}, "sites": [["Bi", "4c", 0.0155, 0.1881, 0], ["Bi", "4c", 0.1813, 0.5331, 0.002], ["Zn", "4c", 0.2403, 0.2593, 0.5101], ["B", "4c", 0.0143, 0.626, 0.4534], ["B", "4c", 0.1162, 0.9792, 0.4934], ["O", "2a", 0, 0, 0.6204], ["O", "2b", 0, 0.5, 0.3654], ["O", "4c", 0.0214, 0.6423, 0.7556], ["O", "4c", 0.0863, 0.3003, 0.3263], ["O", "4c", 0.1303, 0.672, 0.3135], ["O", "4c", 0.1362, 0.0229, 0.2442], ["O", "4c", 0.1957, 0.912, 0.6478], ["O", "4c", 0.1997, 0.1749, 0.8457]]}}, "values": {"volume_Å3_per_atom": 12.95, "density_g_per_cm3": 6.6, "formation_energy_eV_per_atom": -1.648, "band_gap_eV": 2.65, "least_direct_gap_eV": 2.77, "magnetic_order": "none"}, "measured": ["Measured at an unlisted temperature: a = 10.823 Å, b = 11.016 Å and c = 4.884 Å (Li et al., Crystal Growth & Design, 2009; COD 4509555). The relaxed volume is 6.7% larger. In the measured cell, the relaxed fractional coordinates put every atom within 0.06 Å of its measured place."], "notes_on_the_results": {"notes": ["Relaxed Bi₂ZnB₂O₇: space group Pba2, 48 atoms in the primitive cell, 12.95 Å³ per atom, 6.60 g/cm³", "Neighbours: Bi1 has 6 O at 2.17 to 2.89 Å [2 more O at 3.19 to 3.20 Å]. Bi2 has 6 O at 2.20 to 2.74 Å [2 more O at 3.24 to 3.29 Å]. Zn has 4 O at 1.97 to 2.00 Å [ZnO₄ tetrahedron, angles 102 to 121°]. B1 has 4 O at 1.47 to 1.54 Å. B2 has 3 O (2 at 1.37 and 1 at 1.43 Å). O1 and O2 have 2 B at 1.43 to 1.50 Å (130 to 145° apart) and 2 Bi at 2.74 to 2.89 Å. O3 and O6 have 1 B at 1.37 to 1.47 Å and 2 Bi at 2.32 to 2.58 Å. O4 has 1 B at 1.52 Å, 1 Zn at 1.99 Å and 1 Bi at 2.20 Å. O5 has 1 B at 1.54 Å, 1 Zn at 2.00 Å (B–O–Zn 122°) and 2 Bi at 2.27 and 2.73 Å. O7 has 1 B at 1.37 Å, 1 Zn at 1.98 Å (B–O–Zn 120°) and 1 Bi at 2.61 Å. O8 has 1 Zn at 1.97 Å and 2 Bi at 2.17 and 2.20 Å. The shortest Bi–B distance is 3.09 Å, Bi–Zn 3.58 Å and Bi–Bi 3.74 Å.", "Formation energy: −1.648 eV per atom, from rhombohedral Bi (space group R-3m), hcp Zn (space group P6_3/mmc), α-rhombohedral B (space group R-3m) and O₂ molecules.", "Magnetism: no moments survive from a start with parallel spins.", "Band gap (revPBE): 2.65 eV, indirect, from Γ to the zone-boundary point k = (0, 0, 0.5). The least direct gap is 2.77 eV, at the zone-boundary point k = (0, 0, 0.5). Spin–orbit coupling, which is left out, may narrow this gap. In our tests on 266 insulators with bismuth, pooled over methods from PBE and r²SCAN to hybrids and G₀W₀, it took 0.45 eV off the gap in the median, and up to 1.7. Here k is in the reciprocal axes of the conventional cell."]}, "run_times": {"this_calculation": ["The learned potential PET-MAD, first guess at the structure, which DFT may not use (48 atoms): 22 s on 4 vCPUs (AMD EPYC).", "revPBE single point (48 atoms, 16 k-points, spin-polarised): 1.7 min on 4 vCPUs (AMD EPYC).", "revPBE single point (48 atoms, 72 k-points): 23 s on 16 vCPUs (AMD EPYC).", "revPBE relaxation (48 atoms, 16 k-points, 12 steps): 2.8 min on 16 vCPUs (Intel Xeon).", "revPBE single point with band energies, 3 runs (48 atoms, 16 k-points): from 24 s (bands at 17 k-points) to 1.9 min (bands at 51 k-points) on 16 vCPUs, summing to 3.0 min.", "Together these used 1.8 vCPU-hours."]}}